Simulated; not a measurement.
{"material": "amorphous SiO₂/largely crystalline HfO₂ with an oxide layer of 75% Cs and 25% Ga", "family": "dipole layers between amorphous silica and largely crystalline hafnia", "design": {"dopant": "Ga", "codopant": "Cs", "share": 75}, "added_cations_1e14_per_cm2": {"Cs": 5.44, "Ga": 1.81}, "method": "Learned potentials made this structure. NEP89 quenched the two films, and PET-MAD relaxed them, and then, with every mass set to 25 u, melted the middle of the stack at 5000 K, held it at 3200 K for 4.5 ps, cooled it to 1400 K in 9 ps and then to 100 K, and relaxed it. r²SCAN at 500 eV (PAW, Γ point, dipole correction) then relaxed it for up to 12 steps, towards 0.12 eV/Å. Atoms tagged 0 stayed where the potentials put them, and those tagged 2 moved as one body. The undoped stacks' and crystalline oxides' values were calculated beforehand in the DFT code, with the same PAW files. A threshold shift is the vacuum step of a blank, which is the same stack with a layer of HfO₂, less this stack's.", "check_against_measurements": "This method missed its check: for six elements, differences between mean shifts were 0.32 V off, where 0.25 was allowed and predicting no change gives 0.44. That supports a large change's direction, and not its size. The other quantities are unchecked. No measured shift was compared for Cs. No measured shift was compared for Ga.", "limits": "There is no silicon channel, gate metal or fixed charge, and the layer was put at the interface by hand. The potentials have no explicit long-range electrostatics. PET-MAD's energies favour large dipoles more than r²SCAN's do, so it probably exaggerates differences between layers. The slab's free faces can set its gap. The melt's height is fixed by an assumed volume for each oxide, which the added thickness mostly repeats.", "note": "This is one small glass. Its step scatters from glass to glass by 0.6 to 1.2 V, depending on the layer, so only the mean of many is a prediction. A state's shares are as the DFT code divides it among the atoms, and another division would give other shares.", "zero_of_the_shifts": "The blank only adds HfO₂ to HfO₂, which should shift nothing, yet its vacuum step lies 0.26 ± 0.05 V from that of the stack with no layer, for an unknown cause. So the zero of these shifts is unsure by about that much, and those from the blank were mostly more negative than the measured ones.", "threshold_shift_of_all_cells_V": {"mean": -1.679, "standard_error": 0.126, "cells": 123, "mean_from_the_stack_with_no_layer": -1.419}, "r2SCAN": {"vacuum_step_hafnia_less_silica_eV": 0.594, "slab_gap_eV": 3.278, "highest_filled_state_shares": {"Si": 0.0, "O": 0.94, "Hf": 0.06, "Cs": 0.0, "Ga": 0.0}, "lowest_empty_state_shares": {"Si": 0.23, "O": 0.68, "Hf": 0.01, "Cs": 0.08, "Ga": 0.01}, "threshold_shift_V": -1.754, "largest_force_left_eV_per_angstrom": 0.119, "dopants": {"Cs": {"effective_coordination_number": 5.17, "oxygen_bond_angstrom": 3.065, "share_of_its_oxygens_on_Si": 0.71, "share_of_its_oxygens_on_Hf": 0.33}, "Ga": {"effective_coordination_number": 3.62, "oxygen_bond_angstrom": 1.849, "share_of_its_oxygens_on_Si": 0.38, "share_of_its_oxygens_on_Hf": 0.5}}, "Si_O_Si_bridges": 44, "oxygens_on_one_Si": 8, "O_O_bonds": 0}, "structure_from_the_learned_potentials": {"cell_angstrom": [10.5, 10.5, 30.0], "elements": "Si Si O O Si O Si O Si Si O O O O O O Si O O Si O O Si O O O O O Si O O O O Si O O Si Si O O Si O Si Si O O Si Si O O O O O O Si O O O O O O O Si O O Si O Si Si O O Si O O O O O O Hf O Hf O O O Hf O O O O O O O Hf O O Hf O O O Hf O Hf Hf Hf Hf O Hf O Hf Hf O Hf O O O O O Hf O O Hf Hf O O Hf Hf O O O O O O O O O Hf Hf O O O Hf O Hf Hf Cs Cs O Cs Cs O O O Ga Ga Cs O Cs O", "tags": "01010000111000011101111001001111111001100001110001010110001110011110111022211112211121111122122211112122122121122121211221212111121112221121111211111111111111", "positions_angstrom": [[4.026, 0.804, 6.062], [9.059, 4.103, 10.647], [7.85, 9.579, 5.216], [6.898, 7.325, 9.721], [6.425, 9.243, 5.974], [7.815, 1.216, 8.43], [9.622, 6.257, 5.892], [5.628, 2.714, 8.71], [3.69, 8.63, 9.652], [2.824, 2.325, 10.713], [1.62, 5.34, 11.648], [0.784, 2.546, 5.371], [5.471, 4.987, 5.423], [0.204, 5.222, 5.191], [9.85, 6.064, 7.51], [4.586, 7.729, 8.545], [6.9, 2.01, 9.51], [2.405, 9.592, 9.204], [6.724, 6.075, 7.484], [5.821, 6.663, 8.736], [10.076, 4.371, 9.438], [3.612, 3.634, 10.148], [0.983, 4.038, 12.462], [9.876, 7.841, 5.544], [8.093, 5.905, 5.382], [4.75, 9.475, 10.524], [2.8, 4.302, 5.311], [1.184, 4.244, 7.384], [8.082, 6.936, 10.714], [6.312, 1.083, 10.68], [1.293, 6.339, 9.302], [1.992, 1.763, 9.436], [10.025, 0.755, 15.496], [4.68, 3.994, 8.995], [5.369, 5.334, 9.581], [3.598, 0.368, 7.596], [8.024, 10.09, 8.34], [1.68, 6.744, 10.857], [8.164, 5.404, 11.115], [4.524, 2.376, 5.906], [1.084, 0.961, 5.675], [5.212, 10.276, 5.59], [9.383, 9.387, 5.786], [9.06, 8.972, 11.047], [9.916, 3.744, 11.966], [5.497, 10.494, 12.982], [1.238, 4.073, 5.772], [2.177, 0.593, 8.384], [4.113, 4.438, 7.563], [1.241, 8.245, 18.477], [6.049, 7.687, 5.575], [3.143, 7.421, 10.628], [2.629, 0.649, 5.194], [8.35, 9.826, 9.899], [5.122, 0.258, 11.486], [6.734, 9.429, 7.576], [9.28, 9.691, 7.391], [1.032, 0.646, 7.262], [7.902, 3.05, 10.265], [1.816, 2.767, 11.853], [1.07, 7.796, 11.957], [10.432, 10.447, 5.093], [4.257, 4.004, 6.006], [10.015, 9.771, 12.041], [9.512, 7.589, 10.225], [0.68, 9.01, 12.976], [1.738, 10.086, 13.555], [0.467, 5.274, 8.404], [8.937, 0.976, 16.676], [7.942, 8.067, 11.923], [3.822, 1.267, 11.347], [6.55, 6.152, 5.889], [5.416, 9.764, 24.095], [7.882, 8.344, 22.752], [2.866, 9.887, 24.208], [2.163, 10.117, 16.573], [5.211, 4.436, 15.169], [0.106, 1.162, 22.165], [2.63, 2.965, 18.995], [10.389, 9.915, 24.251], [9.718, 1.341, 23.898], [5.314, 8.271, 22.013], [0.137, 8.238, 22.191], [3.751, 8.434, 18.343], [9.485, 4.678, 23.765], [4.093, 4.234, 18.262], [1.463, 4.727, 18.593], [0.147, 4.751, 22.124], [1.288, 9.982, 20.419], [9.077, 4.956, 18.454], [2.978, 6.545, 24.136], [7.906, 4.493, 22.581], [5.24, 1.335, 20.038], [0.481, 3.004, 24.045], [8.351, 6.37, 24.226], [6.638, 9.949, 22.525], [7.788, 10.316, 16.64], [1.368, 1.392, 18.6], [5.311, 4.948, 22.132], [2.55, 6.69, 18.601], [5.446, 1.288, 22.289], [5.056, 8.33, 19.944], [4.121, 8.227, 23.646], [1.811, 3.0, 22.519], [7.799, 9.904, 18.746], [2.634, 8.254, 22.232], [1.522, 9.95, 22.602], [8.363, 2.503, 16.735], [4.173, 1.041, 23.899], [10.422, 1.174, 19.993], [1.271, 6.52, 20.419], [9.543, 8.02, 23.803], [0.291, 6.43, 24.107], [9.2, 9.964, 20.314], [2.711, 4.792, 22.292], [9.477, 0.657, 18.196], [5.698, 1.731, 24.907], [5.222, 4.719, 20.062], [6.528, 8.211, 18.539], [8.568, 2.95, 24.607], [6.847, 6.319, 22.709], [10.457, 4.762, 20.002], [7.957, 0.86, 23.177], [1.219, 2.99, 20.543], [4.24, 4.928, 23.8], [7.839, 6.543, 19.017], [0.092, 8.49, 14.419], [3.871, 1.365, 18.442], [6.596, 6.464, 20.6], [3.397, 3.005, 23.97], [6.514, 10.008, 20.48], [3.141, 6.262, 16.718], [4.048, 6.482, 19.938], [5.469, 6.757, 24.083], [2.651, 1.136, 22.378], [1.604, 6.454, 22.538], [7.744, 3.21, 18.588], [9.262, 6.517, 20.462], [5.929, 4.283, 24.587], [3.93, 3.016, 20.515], [2.558, 10.116, 18.62], [9.029, 8.137, 18.449], [10.408, 8.249, 20.003], [6.758, 2.798, 23.667], [3.219, 2.01, 14.622], [4.656, 5.581, 12.616], [4.031, 10.096, 20.187], [7.821, 8.221, 14.859], [0.152, 5.699, 15.96], [9.273, 2.89, 19.887], [6.799, 1.265, 18.688], [6.568, 4.972, 18.411], [0.884, 10.032, 15.329], [4.403, 4.962, 16.598], [7.474, 2.256, 13.784], [1.181, 4.126, 13.995], [4.262, 8.727, 15.369], [6.466, 3.129, 20.238]]}, "structure_after_r2SCAN": {"cell_angstrom": [10.5, 10.5, 30.0], "elements": "Si Si O O Si O Si O Si Si O O O O O O Si O O Si O O Si O O O O O Si O O O O Si O O Si Si O O Si O Si Si O O Si Si O O O O O O Si O O O O O O O Si O O Si O Si Si O O Si O O O O O O Hf O Hf O O O Hf O O O O O O O Hf O O Hf O O O Hf O Hf Hf Hf Hf O Hf O Hf Hf O Hf O O O O O Hf O O Hf Hf O O Hf Hf O O O O O O O O O Hf Hf O O O Hf O Hf Hf Cs Cs O Cs Cs O O O Ga Ga Cs O Cs O", "tags": "01010000111000011101111001001111111001100001110001010110001110011110111022211112211121111122122211112122122121122121211221212111121112221121111211111111111111", "positions_angstrom": [[4.026, 0.804, 6.062], [9.07, 4.107, 10.657], [7.85, 9.579, 5.216], [6.86, 7.321, 9.736], [6.425, 9.243, 5.974], [7.815, 1.216, 8.43], [9.622, 6.257, 5.892], [5.628, 2.714, 8.71], [3.691, 8.62, 9.602], [2.822, 2.295, 10.704], [1.652, 5.268, 11.524], [0.784, 2.546, 5.371], [5.471, 4.987, 5.423], [0.204, 5.222, 5.191], [9.85, 6.064, 7.51], [4.57, 7.703, 8.489], [6.906, 2.015, 9.508], [2.392, 9.578, 9.172], [6.724, 6.075, 7.484], [5.806, 6.65, 8.737], [10.089, 4.385, 9.449], [3.605, 3.607, 10.14], [1.021, 4.02, 12.418], [9.876, 7.841, 5.544], [8.093, 5.905, 5.382], [4.777, 9.493, 10.397], [2.8, 4.302, 5.311], [1.184, 4.244, 7.384], [8.079, 6.93, 10.684], [6.317, 1.1, 10.678], [1.339, 6.346, 9.234], [1.982, 1.764, 9.419], [9.977, 0.72, 15.252], [4.674, 3.987, 9.001], [5.359, 5.325, 9.584], [3.598, 0.368, 7.596], [8.024, 10.09, 8.34], [1.726, 6.702, 10.797], [8.169, 5.405, 11.104], [4.524, 2.376, 5.906], [1.084, 0.961, 5.675], [5.212, 10.276, 5.59], [9.383, 9.387, 5.786], [9.092, 8.947, 10.976], [9.933, 3.759, 11.975], [5.485, 10.384, 12.906], [1.238, 4.073, 5.772], [2.177, 0.593, 8.384], [4.113, 4.438, 7.563], [1.123, 8.13, 18.156], [6.049, 7.687, 5.575], [3.172, 7.422, 10.602], [2.629, 0.649, 5.194], [8.321, 9.82, 9.888], [5.125, 0.224, 11.428], [6.734, 9.429, 7.576], [9.28, 9.691, 7.391], [1.032, 0.646, 7.262], [7.921, 3.055, 10.245], [1.799, 2.709, 11.836], [1.048, 7.7, 11.882], [10.432, 10.447, 5.093], [4.257, 4.004, 6.006], [10.118, 9.764, 11.863], [9.484, 7.571, 10.114], [0.7, 8.966, 12.854], [1.782, 10.005, 13.423], [0.467, 5.274, 8.404], [8.848, 0.888, 16.399], [8.007, 8.058, 11.895], [3.826, 1.232, 11.305], [6.55, 6.152, 5.889], [5.278, 9.676, 23.81], [7.743, 8.256, 22.468], [2.728, 9.799, 23.924], [2.131, 10.077, 16.357], [5.408, 4.302, 15.092], [-0.037, 1.081, 21.874], [2.496, 2.873, 18.748], [10.251, 9.827, 23.966], [9.579, 1.252, 23.614], [5.191, 8.169, 21.73], [-0.007, 8.137, 21.898], [3.629, 8.372, 18.109], [9.346, 4.59, 23.481], [3.985, 4.067, 18.051], [1.334, 4.642, 18.29], [-0.001, 4.678, 21.824], [1.146, 9.876, 20.135], [8.888, 4.871, 18.166], [2.839, 6.457, 23.851], [7.767, 4.404, 22.297], [5.111, 1.255, 19.761], [0.343, 2.916, 23.76], [8.212, 6.282, 23.941], [6.499, 9.861, 22.24], [7.695, 10.234, 16.336], [1.242, 1.302, 18.346], [5.186, 4.837, 21.856], [2.48, 6.597, 18.294], [5.307, 1.2, 22.005], [4.939, 8.261, 19.675], [3.982, 8.139, 23.362], [1.672, 2.912, 22.234], [7.677, 9.828, 18.465], [2.495, 8.166, 21.948], [1.384, 9.862, 22.317], [8.266, 2.411, 16.453], [4.034, 0.952, 23.614], [10.281, 1.092, 19.716], [1.15, 6.43, 20.117], [9.404, 7.931, 23.518], [0.152, 6.342, 23.822], [9.066, 9.871, 20.022], [2.573, 4.704, 22.007], [9.371, 0.55, 17.912], [5.56, 1.643, 24.622], [5.05, 4.632, 19.822], [6.396, 8.142, 18.244], [8.43, 2.862, 24.322], [6.708, 6.231, 22.424], [10.327, 4.683, 19.707], [7.818, 0.772, 22.893], [1.06, 2.923, 20.259], [4.102, 4.84, 23.516], [7.701, 6.484, 18.722], [0.03, 8.47, 14.259], [3.753, 1.279, 18.185], [6.47, 6.346, 20.297], [3.259, 2.916, 23.685], [6.384, 9.927, 20.185], [3.356, 6.16, 16.539], [3.929, 6.4, 19.663], [5.331, 6.668, 23.798], [2.512, 1.048, 22.093], [1.466, 6.366, 22.253], [7.609, 3.142, 18.261], [9.135, 6.437, 20.148], [5.791, 4.195, 24.302], [3.786, 2.911, 20.292], [2.438, 10.035, 18.404], [8.902, 8.049, 18.141], [10.297, 8.151, 19.697], [6.62, 2.709, 23.383], [3.25, 2.005, 14.718], [4.492, 5.533, 12.822], [3.905, 10.03, 19.949], [7.773, 7.956, 14.823], [0.082, 5.687, 15.774], [9.128, 2.797, 19.55], [6.673, 1.186, 18.396], [6.328, 4.989, 17.963], [0.83, 9.998, 15.159], [4.752, 4.931, 16.597], [7.288, 2.281, 13.685], [1.323, 4.185, 13.929], [4.294, 8.752, 15.231], [6.345, 3.103, 19.876]]}, "run_times": ["melt and quench of 2 cells with the learned potential PET-MAD, 64 runs (158 atoms): 3,193 to 6,081 s each on 4 vCPUs (AMD EPYC).", "r²SCAN relaxation, 125 runs (158 atoms): 126 to 1,366 s each on 16 vCPUs (AMD EPYC, Intel Xeon).", "HSE06 single point, 4 runs (158 atoms): 643 to 978 s each on 16 vCPUs (AMD EPYC, Intel Xeon)."]}